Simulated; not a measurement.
{"step": "Al(CH3)3* + MoF6* → Al(CH3)3F* + MoF5*", "face": "Mo(110)", "about": "Part of a network of reactions for the thermal atomic layer deposition of Mo on itself. The slab was cut from the crystal at rev-vdW-DF2's lattice (a = 3.149 Å), and is 6.7 Å thick, with its lowest 50% of atoms held. In rev-vdW-DF2's tests of this slab with Cl, CO and an adatom, a finer k-mesh than the energies' moved an energy of adsorption by up to 0.03 eV (1.5%), a wider cell (where the site was the same) by 0.02 eV (0.8%), and more held layers by 0.02 eV (0.9%), where the percentages are of those energies' mean size. ", "method": "Plane-wave PAW DFT in our DFT code. rev-vdW-DF2 made the structures and vibrations, from starts that learned potentials proposed, and r²SCAN+rVV10, optB88-vdW and RPBE are single points on those structures. optB88-vdW is close kin to rev-vdW-DF2, so their agreement shows little, and RPBE has no dispersion, so it binds large fragments too weakly. A star marks what is adsorbed. Each fragment is alone in its cell on a clean face, where a film that grows is crowded and rough. Energies are electronic, with no zero-point energy unless they say so. The slab is Mo100, with its lowest 50 atoms held, in a cell of 1.75 nm² by 25 Å, with a dipole correction. Its k-mesh is 2×2 shifted for structures and 3×3 for energies, which are extrapolated from a Gaussian smearing of 0.2 eV. Each energy had a search for lower electronic states. rev-vdW-DF2's also tested for a magnet, and the other methods have spin only where it found one. Wavenumbers are with the slab held still, so by the reduced mass the stretch of a bond to one of its atoms is too low, by up to about half where that atom is much the lighter. Reactants and products are each at their lowest found, and apart, from runs that aren't among those timed here. For a metal complex that any cycle doses, a whole silane, H2, O2, O3 and N2O, that is only among the forms in which it lands from the gas. Atoms count as bonded within 1.22 times the sum of their covalent radii plus 0.1 Å, and hollows of different stacking aren't told apart.", "search": "The learned potential PET-MAD began 18 scans and 40 guesses with the bonds half made, and refined the lowest, which it also tried at 24 other places. Another learned potential climbed from 32 copies of the lowest tops. DFT tried 2 of the lowest paths, and a lower one may exist. Moves between sites and conformers are taken to be faster than the step. One calculator jumped between all these structures, which is the likely cause of any warning on its trajectory's energy.", "known_errors": ["Against 15 barriers of small molecules on Ru, Rh, Ir and NiAl, derived from measurements (three are those of functionals that match molecular beams, one of them RPBE), the mean absolute error was 0.41 eV (46% of the mean size) in rev-vdW-DF2, 0.50 (55%) in r²SCAN+rVV10, 0.35 (39%) in optB88-vdW and 0.16 (18%) in RPBE. On average rev-vdW-DF2 put the 7 from the gas 0.56 eV (77%) too low, the 5 splittings on the surface 0.29 eV (31%) too low and the 3 recombinations 0.28 eV (22%) too high. In rev-vdW-DF2, 29 differences between them of over 0.2 eV (0.87 on average) were 58% off, and 86% had the right sign. So rev-vdW-DF2 missed our pass mark (0.2 eV and 25%, with differences under 50% off and 85% right in sign). RPBE met it. Trends between faces are barely tested. No measured case had a halogen, a precursor or a large ligand, or was on Mo or a silicide.", "In all 26 whole reactions that were checked against tabulated enthalpies (of metal halides, carbonyls and RuO₄), all four methods put the way from the gaseous precursor to the film too far uphill, by a mean 1.6 to 1.9 eV a molecule (47% to 57% of the mean size). Their spread doesn't show this error, and how it's shared among the steps is unknown.", "A random 162 steps were searched again on PET-MAD alone, about three times as hard and from another seed. In rev-vdW-DF2 its top was over 0.1 eV lower (about 14% of a typical barrier) in 24, and that much higher in 11. Only 10 of the lower ones were converged saddles that lead to the products, and those were at most 0.5 eV lower.", "As a test of the program alone, VASP made r²SCAN+rVV10 single points on the same structures for 1099 steps of smaller fragments without spin. Its barriers differed from our DFT code's by a mean 0.004 eV (0.6% of their mean size), and by at most 0.03."], "outcome": "On the lowest proposed path DFT couldn't converge this step's saddle, so the barrier is only an estimate, which may be too high or too low. The top is no stationary point: DFT relaxed it with its reacting coordinates held where PET-MAD's path was highest, and with springs on any other bond within the adsorbate that was about to part. ", "reaction_energy_eV": {"rev-vdW-DF2": -1.72, "r²SCAN+rVV10": -1.7, "optB88-vdW": -1.71, "RPBE": -1.65, "range": "0.07 eV, 4% of their mean size (0.02 eV without RPBE)", "signs": "agree"}, "in_rev-vdW-DF2": {"apart": {"Al(CH3)3*": "Al to 3 Mo; C to 1 Mo (×3)", "MoF6*": "Mo to 2 Mo; F to 1 Mo (×4)", "Al(CH3)3F*": "Al to 3 Mo; C to 1 Mo (×2); H to 1 Mo (×2); F to 1 Mo", "MoF5*": "Mo to 4 Mo; F to 1 Mo (×4)"}, "at_the_top": {"bonds_to_the_slab_Å": {"Al1–Mo(s)": [2.68, 2.8, 2.82], "C2–Mo(s)": [2.32, 2.51], "H4–Mo(s)": [2.14], "C10–Mo(s)": [2.49], "Mo14–Mo(s)": [2.52, 2.62, 3.29, 3.32], "F15–Mo(s)": [2.26], "F16–Mo(s)": [2.21], "F18–Mo(s)": [2.19, 2.19], "F19–Mo(s)": [2.11, 2.3], "F20–Mo(s)": [2.18]}, "own_bonds_Å": {"Al1–C2": 2.42, "Al1–C6": 1.96, "Al1–C10": 2.07, "Mo14–F15": 2.0, "Mo14–F16": 2.02, "Mo14–F17": 1.91, "Mo14–F18": 2.43, "Mo14–F20": 2.03}, "bader_charge_e": -2.5, "bader_charges_e": {"Al1": 1.76, "C2": -0.55, "C6": -0.71, "C10": -0.73, "Mo14": 1.73, "F15": -0.67, "F16": -0.68, "F17": -0.6, "F18": -0.7, "F19": -0.72, "F20": -0.67}, "work_function_eV": {"clean": 4.84, "with_it": 4.95}, "d_band_centre_of_the_bonded_atoms_when_clean_eV": -0.2, "moment_of_the_cell_μB": 0.29, "largest_move_of_a_slab_atom_Å": 0.16, "wavenumbers_cm-1": "53i 46i 37i 74 78 88 95 107 112 122 136 152 172 179 192 203 209 214 228 239 245 256 267 278 283 293 365 368 373 385 422 446 456 463 516 579 602 627 644 684 693 704 1169 1195 1209 1306 1363 1376 1394 1406 1432 2572 2632 2676 2745 2929 2930 2994 2996 3043"}}, "notes": ["MoF6* is taken as it lands from the gas, with no full bond from its Mo to the slab. A form with one may be much lower, and may be the one in which it lands on another face.", "Whatever has over nine atoms other than H is in a wider cell than the rest. Each energy is taken against its own cell's clean slab.", "In rev-vdW-DF2, r²SCAN+rVV10, optB88-vdW the top lies below the reactants or the products, so the barrier is only the rise to the higher of those."], "run_times": ["a search for a fragment's poses with the learned potential PET-MAD (113 atoms): 751 s on 16 vCPUs (AMD EPYC).", "a search for a step's saddles with the learned potential PET-MAD (120 atoms): 2,911 s on 16 vCPUs (AMD EPYC).", "rev-vdW-DF2 search for a saddle and its ends in our DFT code, with the learned potential PET-MAD choosing the steps, 2 runs (120 atoms): 4,134 to 5,472 s each on 16 vCPUs (AMD EPYC, Intel Xeon).", "rev-vdW-DF2 relaxation of a slab in our DFT code (100 atoms): 112 s on 16 vCPUs (AMD EPYC).", "rev-vdW-DF2 single point on a slab in our DFT code, with a search for lower electronic states, 2 runs (100 atoms): 64 to 610 s each on 16 vCPUs (AMD EPYC).", "r²SCAN+rVV10 single point on a slab in our DFT code, with a search for lower electronic states (100 atoms): 253 s on 16 vCPUs (AMD EPYC).", "optB88-vdW single point on a slab in our DFT code, with a search for lower electronic states (100 atoms): 78 s on 16 vCPUs (AMD EPYC).", "RPBE single point on a slab in our DFT code, with a search for lower electronic states (100 atoms): 63 s on 16 vCPUs (AMD EPYC).", "searches for saddles and their ends with a learned potential, and not DFT (120 atoms): 49 s on one shared H100.", "a run of our DFT code that needed more memory (120 atoms): 1,278 s on 16 vCPUs (Intel Xeon).", "rev-vdW-DF2 single point on a slab in our DFT code, with a search for lower electronic states (120 atoms): 562 s on 32 vCPUs (AMD EPYC).", "r²SCAN+rVV10 single point on a slab in our DFT code, with a search for lower electronic states (120 atoms): 392 s on 32 vCPUs (AMD EPYC).", "optB88-vdW single point on a slab in our DFT code, with a search for lower electronic states (120 atoms): 456 s on 32 vCPUs (Intel Xeon).", "RPBE single point on a slab in our DFT code, with a search for lower electronic states (120 atoms): 250 s on 32 vCPUs (Intel Xeon).", "rev-vdW-DF2 force constants of an adsorbate by finite differences in our DFT code, 4 runs (120 atoms): 1,077 to 2,702 s each on 16 vCPUs (AMD EPYC, Intel Xeon)."]}